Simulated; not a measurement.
{"formula": "MgSiO3", "space_group": "C2/c", "property": "Seebeck coefficient against doping and temperature", "of": {"carriers": "electrons"}, "method": {"name": "Boltzmann equation at a constant relaxation time, on HSE06's bands with spin–orbit coupling, as our own script fitted them to its levels and r²SCAN's", "program": "The DFT code and BoltzTraP2 26.3.1"}, "notes": ["BoltzTraP2 interpolated the bands from 172 k-points that symmetry leaves distinct, and misses further points near the edges by about 1 meV.", "Each mass is that of one parabolic band with as many electrons and the same conductivity or Seebeck coefficient.", "The values without an axis are for grains of all orientations side by side. In so low a symmetry the axes are the conductivity's principal ones, which are found anew at each doping and temperature.", "While one sign of carrier conducts, the coefficient depends on how the relaxation time changes with energy, and not on its length. The second set of values has scattering in proportion to the density of states, which in doped crystals missed measurements by more, nearly always falling short, and sometimes had the wrong sign.", "The highest power factor is sought among the dopings of 10¹⁷ to 10²¹ per cm³ that give the coefficient the carriers' own sign, and leave the Fermi level within 0.5 eV of the gap.", "Doping only moves the Fermi level in the static crystal's bands, which is crude at 10²¹ per cm³. Phonon drag and polarons are left out, and whether the crystal can be so doped or so heated isn't calculated.", "The remaining notes are on the crystal's structure and ground state.", "The gap in r²SCAN is typically 20 to 30% too narrow, by our tests."], "caution": "Some of these results are doubtful; see the notes after them.", "values": {"net_doping_per_cm3": [1e+18, 1e+19, 1e+20, 1e+21], "seebeck_coefficient_microvolt_per_K": {"300 K": [-387, -198, -61, null], "600 K": [-477, -282, -112, null], "900 K": [-531, -334, -153, null]}, "seebeck_coefficient_with_scattering_by_density_of_states_microvolt_per_K": {"300 K": [-338, -156, -39, null], "600 K": [-429, -237, -79, null], "900 K": [-482, -286, -112, null]}, "seebeck_coefficient_by_axis_microvolt_per_K": {"best conducting": {"300 K": [-387, -198, -61, null], "600 K": [-478, -282, -113, null], "900 K": [-531, -334, -153, null]}, "second": {"300 K": [-387, -198, -61, null], "600 K": [-477, -282, -112, null], "900 K": [-531, -334, -153, null]}, "third": {"300 K": [-387, -198, -61, null], "600 K": [-477, -282, -112, null], "900 K": [-530, -334, -152, null]}}, "conductivity_over_relaxation_time_1e18_per_ohm_m_s": {"300 K": [0.063, 0.63, 6.1, null], "600 K": [0.062, 0.62, 6.0, null], "900 K": [0.061, 0.61, 5.9, null]}, "conductivity_over_relaxation_time_by_axis_1e18_per_ohm_m_s": {"best conducting": {"300 K": [0.066, 0.66, 6.4, null], "600 K": [0.065, 0.65, 6.3, null], "900 K": [0.064, 0.63, 6.2, null]}, "second": {"300 K": [0.063, 0.63, 6.0, null], "600 K": [0.061, 0.61, 6.0, null], "900 K": [0.06, 0.6, 5.9, null]}, "third": {"300 K": [0.061, 0.61, 5.8, null], "600 K": [0.06, 0.59, 5.8, null], "900 K": [0.058, 0.58, 5.7, null]}}, "fermi_level_above_the_conduction_band_bottom_eV": {"300 K": [-0.05, 0.02, 0.17, null], "600 K": [-0.16, -0.03, 0.16, null], "900 K": [-0.28, -0.1, 0.14, null]}, "conductivity_mass_in_electron_masses": {"300 K": [0.44, 0.45, 0.46, null], "600 K": [0.45, 0.46, 0.47, null], "900 K": [0.46, 0.47, 0.48, null]}, "seebeck_mass_in_electron_masses": {"300 K": [0.44, 0.44, 0.45, null], "600 K": [0.44, 0.44, 0.45, null], "900 K": [0.45, 0.45, 0.45, null]}, "highest_power_factor_over_relaxation_time_1e10_W_per_m_K2_s": {"300 K": 2.8, "600 K": 7.7, "900 K": 14}, "doping_at_that_power_factor_per_cm3": {"300 K": 3e+19, "600 K": 7e+19, "900 K": 1e+20}, "seebeck_coefficient_at_that_power_factor_microvolt_per_K": {"300 K": -130, "600 K": -132, "900 K": -135}, "gap_of_these_bands_eV": 6.58}, "structure": {"cell": {"a": 10.064, "b": 8.719, "c": 5.309, "beta": 112.5}, "sites": [["Mg", "4e", 0, 0.0976, 0.25], ["Mg", "4e", 0, 0.7378, 0.25], ["Si", "8f", 0.2081, 0.4097, 0.2039], ["O", "8f", 0.1183, 0.0931, 0.6647], ["O", "8f", 0.1222, 0.2521, 0.1579], ["O", "8f", 0.1513, 0.4709, 0.8827]], "relaxed_in": "r²SCAN", "starting_structure": "a calculated one from the Materials Project"}, "ground_state": {"method": "r²SCAN", "program": "dft", "energy_above_hull_meV_per_atom": 7, "magnetic_order": "none"}, "notes_on_the_results": {"notes": ["The bands are r²SCAN's, corrected by a fit to HSE06's own levels at 38 k-points. Near the edges the fit misses a point that is left out of it by about 2 meV, on average.", "The bands have a gap of 6.58 eV, against a gap of 5.49 eV in r²SCAN with spin–orbit coupling.", "Within 0.3 eV of their bottom, the conduction bands have minima at Γ (one valley).", "A null Seebeck coefficient at one doping is where the Fermi level would lie over 0.5 eV beyond the gap, which wasn't calculated.", "The remaining notes are on the crystal's structure and ground state.", "The crystal lies 7 meV per atom above another structure of this formula, a measured one (COD 1548551) in space group P2_1/c."], "on_the_method": {"known_error": "In our only tests with gaps over 1 eV in r²SCAN, on three oxides and TiCoSb, whose gaps reach 2.2 eV, it fell short of all 14 measured coefficients, typically by a third."}}, "run_times": {"this_property": ["r²SCAN+SOC single point with band energies, 5 runs (20 atoms, 45 k-points): from 10 s (bands at 11 k-points) to 33 s (bands at 105 k-points) on 16 vCPUs, summing to 96 s.", "Gaussian-process model of a hybrid's correction to the bands, 3 runs: 1 s each on 4 vCPUs (Intel Xeon), summing to 3 s.", "HSE06+SOC single point with band energies, 2 runs (20 atoms, 18 k-points, light settings): 1.9 min (bands at 12 k-points) and 2.1 min (bands at 18 k-points) on 16 vCPUs (AMD EPYC).", "BoltzTraP2, band interpolation and Boltzmann transport (20 atoms, 9 bands, 172 irreducible k-points): 5 s on 4 vCPUs (Intel Xeon).", "BoltzTraP2, band interpolation and search for valleys (20 atoms, 9 bands, 172 irreducible k-points): 2 s on 4 vCPUs (Intel Xeon).", "Together these used 91 vCPU-minutes."]}}